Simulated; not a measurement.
{"formula": "YRh2Ga", "space_group": "P4/mmm", "property": "plasma frequency and Fermi velocity", "method": {"name": "r²SCAN", "program": "The DFT code and BoltzTraP2 26.3.1", "known_error": "In our tests on 28 metals, its plasma frequencies missed the measured ones by 13% in the median and were mostly too high, most of all in the magnets Fe and FeSn, at 1.7 and 2.6 times the measured."}, "notes": ["BoltzTraP2 interpolated the bands from 294 irreducible k-points. The sums over the Fermi surface are at 300 K, without spin–orbit coupling. The plasma frequency is Drude's, unscreened. All electrons are taken to have one mean free path λ, which isn't calculated. Correlations that make electrons heavier are left out."], "structure": {"cell": {"a": 4.332, "c": 3.5}, "sites": [["Y", "1a", 0, 0, 0], ["Rh", "2e", 0, 0.5, 0.5], ["Ga", "1c", 0.5, 0.5, 0]], "relaxed_in": "r²SCAN", "starting_structure": "a calculated one from the Open Quantum Materials Database"}, "values": {"plasma_frequency_eV": 3.2, "rms_fermi_velocity_1e5_m_per_s": 6.03, "resistivity_times_mean_free_path_1e-16_ohm_m2": 30.4, "lowest_plasma_frequency_eV": 2.87, "highest_plasma_frequency_eV": 3.79, "resistivity_times_mean_free_path_along_best_axis_1e-16_ohm_m2": 21.4, "resistivity_times_mean_free_path_along_worst_axis_1e-16_ohm_m2": 38.6}, "ground_state": {"method": "r²SCAN", "program": "dft", "energy_above_hull_meV_per_atom": 64, "magnetic_order": "none"}, "notes_on_the_results": {"notes": ["The plasma frequency is 2.87 eV in the ab plane and 3.79 along c, with a root mean square of 3.20. On their own k-mesh, these sums have 0.18 states per eV and atom at the Fermi level.", "The resistivity times λ is 38.6 × 10⁻¹⁶ Ω m² in the ab plane and 21.4 along c, with a harmonic mean of 30.4.", "The remaining notes are on the crystal's structure and ground state.", "The crystal lies 64 meV per atom above another structure of this formula, one from Alexandria in space group R-3m."]}, "run_times": {"this_property": ["r²SCAN single point with band energies, 3 runs (4 atoms, 686 k-points): from 8 s (bands at 120 k-points) to 17 s (bands at 320 k-points) on 4 vCPUs (Intel Xeon), summing to 36 s.", "BoltzTraP2, band interpolation and Boltzmann transport, 2 runs (4 atoms, 3 bands): 5 s (294 irreducible k-points) and 6 s (120 irreducible k-points) on 4 vCPUs (AMD EPYC).", "Together these used 3.1 vCPU-minutes."]}}